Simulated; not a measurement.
{"formula": "CaYZn", "space_group": "I4mm", "property": "electric field gradients and quadrupole couplings", "method": {"name": "r²SCAN", "program": "dft", "known_error": "In our tests on 74 crystals, 83 quadrupole couplings of various elements lay typically 10% from the measured ones, and within 25% four times in five, though small ones can be far off."}, "notes": ["The gradients are for atoms at rest. Vzz is the tensor's principal value of largest size. A coupling is the size of eQVzz/h, for the isotope's tabulated quadrupole moment Q (Stone, IAEA, INDC(NDS)-0833, 2021)."], "caution": "Some of these results are doubtful; see the notes after them.", "values": {"sites": {"Ca": {"Vzz_1e21_V_per_m2": -1.04, "asymmetry": 0.0, "isotope": "43Ca", "quadrupole_coupling_size_MHz": 1.03, "highest_NQR_line_MHz": 0.221}, "Y": {"Vzz_1e21_V_per_m2": -0.03}, "Zn": {"Vzz_1e21_V_per_m2": 0.41, "asymmetry": 0.0, "Vzz_axis": "along c", "isotope": "67Zn", "quadrupole_coupling_size_MHz": 1.22, "highest_NQR_line_MHz": 0.367}}}, "structure": {"cell": {"a": 3.606, "c": 13.032}, "sites": [["Ca", "2a", 0, 0, 0], ["Y", "2a", 0, 0, 0.2711], ["Zn", "2a", 0, 0, 0.6474]], "relaxed_in": "r²SCAN", "starting_structure": "a calculated one from the Alexandria database"}, "ground_state": {"method": "r²SCAN", "program": "dft", "energy_above_hull_meV_per_atom": 75, "magnetic_order": "none"}, "notes_on_the_results": {"notes": ["At Ca and Y, a coarser mesh of k-points may change the gradient by up to a quarter, or by 0.04 × 10²¹ V/m² where it is small.", "At Y the asymmetry comes out as 0.00. Only Vzz is given as a value, and it shows only that the gradient is near zero, since in a metal so small a one may be mostly the k-mesh's noise."]}, "run_times": {"this_property": ["r²SCAN single point with electric field gradients (3 atoms, 11,979 k-points): 16 s on 16 vCPUs (AMD EPYC).", "r²SCAN single point with electric field gradients (3 atoms, 4,608 k-points): 26 s on 4 vCPUs (AMD EPYC).", "Together these used 6.0 vCPU-minutes."]}}